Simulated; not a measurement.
{"formula": "CrN", "space_group": "Pmmn", "property": "relaxed structure and ground state", "method": {"name": "rVV10", "program": "VASP 6.6.1", "in_general": "The crystal is relaxed with density functional theory in VASP, a plane-wave PAW code, using rVV10, a nonlocal van der Waals functional, with spin. DFT starts from a learned potential's guess (PET-MAD or PET-OMat) where that lies near the starting structure, and from the starting structure too where the guess goes far. A few collinear magnetic orders are tried wherever a moment survives, and the relaxation keeps the starting symmetry unless such an order lowers it. All this is at 0 K, for perfectly ordered crystals, without zero-point energy, spin–orbit coupling or a Hubbard U. VASP gives the energies, forces and stresses, and our own optimiser moves the atoms and the cell, with the stress corrected for the finite cutoff.", "caveats": ["This functional's exchange is a GGA's, which makes a magnetic insulator's gap far too narrow, or closes it. In our test rev-vdW-DF2 gave NiCl₂ 1.0 eV, where HSE06 gave 4.2."]}, "notes": ["This functional's exchange is a GGA's, which makes a magnetic insulator's gap far too narrow, or closes it. In our test rev-vdW-DF2 gave NiCl₂ 1.0 eV, where HSE06 gave 4.2."], "structure": {"origin_choice": 2, "cell": {"a": 3.015, "b": 4.131, "c": 2.885}, "sites": [["Cr", "2a", 0.25, 0.25, 0.2073], ["N", "2b", 0.25, 0.75, 0.2817]], "relaxed_in": "rVV10", "starting_structure": "a measured one from the Crystallography Open Database", "before_relaxation": {"space_group": "Fm-3m", "cell": {"a": 4.148}, "sites": [["Cr", "4a", 0, 0, 0], ["N", "4b", 0.5, 0.5, 0.5]]}}, "values": {"volume_Å3_per_atom": 8.98, "density_g_per_cm3": 6.1, "formation_energy_eV_per_atom": -0.527, "band_gap_eV": 0.0, "magnetic_order": "antiferromagnetic", "net_spin_moment_μB_per_formula_unit": 0.0, "largest_atomic_spin_moment_μB": 2.07}, "measured": ["Measured at an unlisted temperature, in space group Fm-3m: a = 4.148 Å (Nolze et al., Mineralogical Magazine, 2006; COD 9016422). The relaxed volume is 0.7% larger. The relaxed crystal is less symmetric than the measured one: its cell's shape differs by strains of up to 2.5%, and its atoms are displaced by up to 0.12 Å. The measured crystal has half as many atoms in its primitive cell."], "notes_on_the_results": {"notes": ["Relaxed CrN: space group Pmmn, 4 atoms in the primitive cell, 8.98 Å³ per atom, 6.10 g/cm³", "The crystal began in space group Fm-3m with 2 atoms in the primitive cell, and lost some of that symmetry.", "Neighbours: Cr has 6 N (2 at 2.06, 2 at 2.08 and 2 at 2.11 Å) and 12 Cr at 2.82 to 3.06 Å [CrN₆ octahedron, angles 86 to 94°]. N has 6 Cr (2 at 2.06, 2 at 2.08 and 2 at 2.11 Å).", "Formation energy: −0.527 eV per atom, from antiferromagnetic bcc Cr (space group Im-3m) and N₂ molecules.", "Magnetism: antiferromagnetic, with no net moment. Spins are opposed in all of the Cr–Cr pairs at 2.82 Å and in all at 2.89 Å. The spins form (001) layers 1.2 to 1.7 Å apart, two up and two down. In the usual cubic axes of the undistorted crystal, they are (110) layers. The pairs that N bridges at over 140° are Cr–N–Cr at 4.13 Å (168°), all parallel; and Cr–N–Cr at 4.17 Å (179°), all opposed. The moments within atomic spheres, whose radii are about 0.4 of each atom's shortest bond and so grow with it, are Cr ±2.07 μB.", "This is the lowest state found from 17 collinear starts. On the structure relaxed from parallel spins, rougher runs with fewer k-points give the states these energies in meV per Cr, by the share of Cr–Cr pairs that are opposed: 2/3 at 2.97 Å and 1/3 at 4.20 Å, −244; 7/12 at 2.97 Å and half at 4.20 Å, −213; 2/3 at 2.97 Å and none at 4.20 Å, −209; this order (half at 2.97 Å and 2/3 at 4.20 Å), −204; half at 2.97 Å and all at 4.20 Å, −203; parallel, 0. With each relaxed and with the full k-points, this state lies 291 meV per Cr below parallel spins. The order that is lowest in the list ends 43 meV per Cr above this one. The list leaves out further states, from −128 up.", "Band gap (rVV10): none, as the valence and conduction bands overlap, by at least 0.32 eV. The density of states at the Fermi level, averaged over about 0.1 eV, is 0.14 per eV per atom."]}, "run_times": {"this_calculation": ["VASP, rVV10 single point, 27 runs: from 13 s (2 atoms, 432 k-points, spin-polarised, light settings) to 6.5 min (8 atoms, 2,000 k-points, spin-polarised) on 16 vCPUs, summing to 32 min.", "The learned potential PET-OMat, finite-difference Hessian to precondition DFT's relaxation, 9 runs: from 7 s (4 atoms) to 12 s (2 atoms) on 4 vCPUs (AMD EPYC), summing to 91 s.", "VASP, rVV10 relaxation, 9 runs (spin-polarised): from 66 s (2 atoms, 14×14×14 k-mesh, 3 steps) to 13 min (8 atoms, 270 k-points, 6 steps) on 16 vCPUs (AMD EPYC), summing to 45 min.", "VASP, rVV10 single point with band energies (8 atoms, 2,000 k-points, bands at 1,149 k-points, spin-polarised): 22 min on 16 vCPUs (AMD EPYC).", "Together these used 27 vCPU-hours."]}}